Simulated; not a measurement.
{"formula": "C20H32Cl2MnN4O12", "space_group": "P-1", "property": "Bader charges", "method": {"name": "r²SCAN+rVV10, with Bader's analysis of the density", "program": "our DFT code", "known_error": "In our tests on over 100 crystals, our DFT code's and VASP's mean charges of an element differed by 0.01 e in the median, and by about 0.3 e at most, in perchlorates, where our DFT code's match a calculation with all the electrons."}, "notes": ["Sites are numbered by element in the order of the structure's list, and are given only where an element's atoms differ by 0.05 e or more.", "A Bader charge is not an oxidation state: in a salt it's usually smaller, and in an alloy it also counts how the atoms share the space.", "Our own script averages the atoms' charges, and gives any maximum of the density on a bond between two like atoms of a non-metal or metalloid to those atoms.", "The remaining notes are on the crystal's structure and ground state.", "Without a U, the gap in r²SCAN+rVV10 of a compound with moments on an open d shell can be several times too narrow.", "r²SCAN+rVV10 can choose the wrong magnetic order, or give one to a crystal that really has none."], "caution": "The crystal's structure or ground state is in some doubt; see the notes after the results.", "structure": {"cell": {"a": 6.396, "b": 10.254, "c": 10.401, "alpha": 84.79, "beta": 74.57, "gamma": 89.92}, "sites": [["N", "2i", 0.2074, 0.692, 0.5842], ["N", "2i", 0.3415, 0.0789, 0.3209], ["H", "2i", 0.1218, 0.593, 0.7743], ["H", "2i", 0.1387, 0.824, 0.7876], ["H", "2i", 0.1541, 0.7599, 0.9298], ["H", "2i", 0.1108, 0.7882, 0.1468], ["H", "2i", 0.1669, 0.3757, 0.693], ["H", "2i", 0.1751, 0.9119, 0.2076], ["H", "2i", 0.2084, 0.1993, 0.6171], ["H", "2i", 0.2184, 0.4037, 0.9443], ["H", "2i", 0.2611, -0.0104, 0.5138], ["H", "2i", 0.297, 0.7788, 0.3905], ["H", "2i", 0.315, 0.1847, 0.9305], ["H", "2i", 0.3437, 0.5674, 0.29], ["H", "2i", 0.4276, 0.0568, 0.8758], ["H", "2i", 0.3689, 0.3956, 0.2151], ["H", "2i", 0.413, 0.1757, 0.1318], ["H", "2i", 0.4613, 0.3747, 0.9233], ["Mn", "1a", 0, 0, 0], ["C", "2i", 0.1719, 0.5804, 0.6685], ["C", "2i", 0.1972, 0.4597, 0.6192], ["C", "2i", 0.2559, 0.2025, 0.5089], ["C", "2i", 0.2593, 0.448, 0.4812], ["C", "2i", 0.2695, 0.6847, 0.4497], ["C", "2i", 0.2834, 0.084, 0.4553], ["C", "2i", 0.2866, 0.3206, 0.4261], ["C", "2i", 0.295, 0.5656, 0.3979], ["C", "2i", 0.3443, 0.3104, 0.2875], ["C", "2i", 0.3704, 0.1903, 0.2372], ["O", "2i", 0.0612, 0.875, 0.172], ["O", "2i", 0.1165, 0.8401, 0.8831], ["O", "2i", 0.1829, 0.8065, 0.6295], ["O", "2i", 0.3203, 0.089, 0.952], ["O", "2i", 0.3319, 0.3487, 0.8978], ["O", "2i", 0.3711, 0.9644, 0.2721], ["Cl", "2i", 0.2087, 0.6027, 0.0604]], "relaxed_in": "r²SCAN+rVV10", "starting_structure": "a measured one from the Crystallography Open Database"}, "values": {"mean_charges_e": {"N": -0.72, "H": 0.38, "Mn": 1.6, "C": 0.17, "O": -1.07, "Cl": -0.76}, "charges_of_unlike_sites_e": {"H1": 0.13, "H2": 0.65, "H3": 0.61, "H4": 0.6, "H5": 0.11, "H6": 0.64, "H7": 0.12, "H8": 0.6, "H9": 0.18, "H10": 0.17, "H11": 0.64, "H12": 0.11, "H13": 0.63, "H14": 0.1, "H15": 0.16, "H16": 0.6, "C1": 0.42, "C2": 0.02, "C3": 0.01, "C4": 0.02, "C5": 0.39, "C6": 0.42, "C7": 0.01, "C8": 0.01, "C9": 0.01, "C10": 0.44, "O1": -1.26, "O2": -1.3, "O3": -0.65, "O4": -1.29, "O5": -1.23, "O6": -0.69}, "mean_basin_volumes_Å3": {"N": 9.5, "H": 3.7, "Mn": 10.2, "C": 10.0, "O": 17.8, "Cl": 33.0}}, "ground_state": {"method": "r²SCAN+rVV10", "program": "our DFT code", "energy_above_hull_meV_per_atom": 245, "magnetic_order": "ferromagnetic", "kind_of_order_is_decided_in_this_method": false}, "notes_on_the_results": {"notes": ["The remaining notes are on the crystal's structure and ground state.", "Its volume ends 7% smaller and its cell's a ends 6% shorter than in the measured structure from which it began. The calculation leaves out thermal and zero-point expansion.", "The magnetic order is undecided, since the lowest states are too close to rank with confidence."]}, "run_times": {"this_property": ["Our DFT code, r²SCAN+rVV10 single point with Bader charges (71 atoms, 72 k-points, spin-polarised): 2.3 min on 16 vCPUs (AMD EPYC)."]}}